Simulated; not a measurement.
{"property": "cleavage", "host": "ZrC", "host_structure": "rock-salt", "plane": "(1 0 0)", "series": ["The cleavage of rock-salt ZrC", "The cleavage of rock-salt crystals on (1 0 0)"], "definition": "The work of separation is the energy to part the crystal at a cut, per unit area, and so is the sum of the two new faces' energies. The rigid one moves the two sides apart with no atom relaxed, and the traction is its slope with the opening. The cut is the one with the lowest relaxed work that was found in the plane's own cell, and the lowest work also counts any wider cell that was searched. Griffith's toughness is the stress intensity at which a sharp mode-I crack on this plane releases the lowest work, by anisotropic elasticity in plane strain. It is given as a range over the directions of the crack's front. It leaves out lattice trapping and plastic flow, so a ductile metal's real toughness is far higher. The z axis is the plane's normal, so a slab's upper face is (1 0 0).", "method": "r²SCAN in VASP 6.6.1 (a patched build), on 14 atoms that are 16.5 Å thick, in a cell of 3.33 × 3.33 Å, with about 12.5 Å of vacuum once they're apart. The learned potential PET-MAD ranked 2 cuts of the plane's own cell, and searched the lowest for other forms, in 34 relaxations from shakes and bursts of heat. It searched 2 doubled cells and the 2×2 one likewise, for reconstructions and stepped cuts, in 409 more. r²SCAN then relaxed the starts that are listed, and every value and structure here is DFT's. No atom was added or removed, and a reconstruction of a longer period would be missed. Proposed forms in which a layer peels off were left out, since in a metastable crystal they begin another phase. So were clean faces on which the search's heat or hard shakes had put an atom on another element's site, or sunk one metal below another, which takes diffusion. The slab's middle, with 2 of its atoms, was held as in the crystal. The rest was relaxed on 72 k-points, and the energy is on 196 k-points, with Methfessel–Paxton smearing of 0.2 eV and, where its faces differ, a dipole correction. A relaxation had that only if the slab has a gap and its two vacuum levels differ by over 1 eV. The closed cell has the same points in the plane, and its cut was opened by lengthening its third vector, with fewer points along that as it opens, which can move the curve's tail by up to 3% of the work. All values are from plane waves to 600 eV and the PAW datasets Zr_sv_GW and C_GW_new. Stresses were corrected for the basis's Pulay stress. Moments, parallel on each face, were tried on any d elements among the atoms that lose bonds, and then also on any C or N that loses about three or more. A magnetic state is given if it's over 4 meV lower, so where moments are just setting in, a traction can be too high by a few per cent of the peak. PBEsol, RPBE and r²SCAN+rVV10 repeated the key energies, and the traction at r²SCAN's peak, as single points on its structures, strained to their own lattices, but for r²SCAN+rVV10, which is on r²SCAN's. The other functionals had the starting moments of r²SCAN's magnetic states, and tried no others. Bader's charges are from critic2. Neighbours are listed out to 2.87 Å, or to 1.22 times the nearest one's distance if that is more, and gaps are those on the k-mesh. There is no spin–orbit coupling, zero-point motion or temperature.", "known_errors": "The main method missed its check against published measurements, most of them taken from abstracts or at second hand: Griffith's toughness was off by 64% (1.3 MPa√m) at the median of 12 measured planes of metallic crystals, and too low in 9, as plastic flow adds to the real one, and the order was right in 60% of the pairs whose measurements differ by over 30%. The plane of lowest toughness was one that is seen to cleave most readily in 36 of 47 crystals. In a sample of planes, a finer k-mesh or a thicker slab moved the work by under 1%, but by 3% where a face reconstructs deeply. Single points in a second code, our DFT code, on the same structures gave most works within 2%, and all within about 4%. With dispersion a slab still attracts its images: twice the vacuum raised such functionals' works by up to 0.013 J/m², which is 3% of a layered crystal's. A harder search of the wider cells was then added wherever a wider form competes, except in metallic elements, but such a plane may have a still lower one. The traction is that of the cut of the lowest rigid work, and on the learned potential another cut's peak is over 10% lower in 4% of planes.", "rigid_work_of_separation_J_per_m2": {"r2SCAN": 3.58, "PBEsol": 3.82, "RPBE": 3.02, "r2SCAN+rVV10": 4.1}, "relaxed_work_of_separation_J_per_m2": {"r2SCAN": 3.43, "PBEsol": 3.65, "RPBE": 2.85, "r2SCAN+rVV10": 3.94}, "agreement_on_the_lowest_work": "The methods span 1.09 J/m², or 31% of their mean size.", "peak_traction_GPa": {"r2SCAN": 26.8, "PBEsol": 29.0, "RPBE": 24.1, "r2SCAN+rVV10": 28.1}, "agreement_on_the_traction": "The methods span 4.9 GPa, or 18% of their mean size.", "opening_at_the_peak_r2SCAN_ang": 0.49, "Griffith_toughness_r2SCAN_MPa_sqrt_m": [1.21, 1.22], "stiffness_along_the_normal_r2SCAN_GPa": 470, "cut": {"bonds_broken_in_the_cell": "2 Zr–C of 2.36 Å", "outermost_atoms": "1 Zr + 1 C on both faces", "gap_between_its_atomic_planes_ang": 2.36, "bonds_broken_per_nm2": 18.0, "rigid_work_per_broken_bond_r2SCAN_eV": 1.24}, "perfect_crystal_r2SCAN": {"space_group": "Fm-3m (225)", "conventional_cell_to_which_the_indices_refer": {"a_ang": 4.712}, "atoms": [{"element": "Zr", "neighbours_ang": "6 C at 2.356", "bader_charge_e": 1.98}, {"element": "C", "neighbours_ang": "6 Zr at 2.356", "bader_charge_e": -1.98}]}, "rigid_opening_r2SCAN": {"columns": ["opening_ang", "energy_J_per_m2", "traction_GPa"], "rows": ["0 | 0.0 | 0.02", "0.15 | 0.139 | 16.7", "0.3 | 0.454 | 24.4", "0.45 | 0.841 | 26.7", "0.49 | 0.948 | 26.8", "0.6 | 1.239 | 26.2", "0.8 | 1.734 | 23.1", "1.05 | 2.238 | 18.2", "1.4 | 2.758 | 11.8", "1.9 | 3.183 | 5.83", "2.6 | 3.437 | 2.11", "3.6 | 3.546 | 0.52", "apart | 3.58 | –"]}, "starts_on_the_coarser_mesh_r2SCAN": [{"start": "the rigid cut", "work_J_per_m2": 3.43, "ended": "as the one given"}, {"start": "a shake of the best", "work_J_per_m2": 3.43}], "relaxed_slab_r2SCAN": {"work_function_eV": 4.1, "outermost_atoms_of_either_face": [{"element": "C", "depth_ang": 0.0, "moved_outwards_ang": -0.03, "moved_sideways_ang": 0.0, "neighbours_ang": "1 Zr at 2.343, 4 Zr at 2.357", "bader_charge_e": -1.93}, {"element": "Zr", "depth_ang": 0.06, "moved_outwards_ang": -0.09, "moved_sideways_ang": 0.0, "neighbours_ang": "1 C at 2.253, 4 C at 2.357", "bader_charge_e": 1.96}, {"element": "C", "depth_ang": 2.31, "moved_outwards_ang": 0.02, "moved_sideways_ang": 0.0, "neighbours_ang": "1 Zr at 2.253, 4 Zr at 2.356, 1 Zr at 2.379", "bader_charge_e": -2.0}, {"element": "Zr", "depth_ang": 2.34, "moved_outwards_ang": -0.01, "moved_sideways_ang": 0.0, "neighbours_ang": "1 C at 2.332, 1 C at 2.343, 4 C at 2.356", "bader_charge_e": 1.98}], "structure": {"cell_ang": [[3.332, 0.0, 0.0], [0.0, 3.332, 0.0], [0.0, 0.0, 26.6]], "atoms_ang": ["Zr 1.666 1.666 6.336", "C -3.332 0.000 6.278", "Zr 3.332 3.332 8.621", "C -1.666 1.666 8.588", "Zr 4.998 4.998 10.967", "C 0.000 3.332 10.953", "Zr 6.664 6.664 13.318", "C 1.666 4.998 13.318", "Zr 8.330 8.330 15.669", "C 3.332 6.664 15.683", "Zr 9.996 9.996 18.015", "C 4.998 8.330 18.048", "Zr 11.662 11.662 20.301", "C 6.664 9.996 20.359"]}}, "run_times": ["r²SCAN relaxation of the crystal, in VASP (2 atoms): 137 s on 16 vCPUs (AMD EPYC).", "a search of cuts and their faces on the learned potential PET-MAD (14 atoms): 125 s on 16 vCPUs (AMD EPYC).", "r²SCAN relaxation of a slab, in VASP (14 atoms): 530 s on 16 vCPUs (AMD EPYC).", "r²SCAN trial of moments, in VASP (14 atoms): 426 s on 16 vCPUs (AMD EPYC).", "r²SCAN relaxation of a slab, from a shake, in VASP (14 atoms): 1,445 s on 16 vCPUs (AMD EPYC).", "r²SCAN single point of the closed cell, in VASP (14 atoms): 379 s on 16 vCPUs (AMD EPYC).", "r²SCAN single point of a slab, in VASP, 2 runs (14 atoms): 368 to 876 s each on 16 vCPUs (AMD EPYC).", "r²SCAN single point of a partly opened cut, in VASP, 11 runs (14 atoms): 302 to 531 s each on 16 vCPUs (AMD EPYC, Intel Xeon).", "PBEsol relaxation of the crystal, in VASP (2 atoms): 30 s on 16 vCPUs (Intel Xeon).", "PBEsol single point of the closed cell, in VASP (14 atoms): 182 s on 16 vCPUs (AMD EPYC).", "PBEsol single point of a slab, in VASP, 2 runs (14 atoms): 141 to 155 s each on 16 vCPUs (AMD EPYC).", "PBEsol single point of a partly opened cut, in VASP (14 atoms): 143 s on 16 vCPUs (AMD EPYC).", "RPBE relaxation of the crystal, in VASP (2 atoms): 32 s on 16 vCPUs (AMD EPYC).", "RPBE single point of the closed cell, in VASP (14 atoms): 204 s on 16 vCPUs (AMD EPYC).", "RPBE single point of a slab, in VASP, 2 runs (14 atoms): 136 to 195 s each on 16 vCPUs (AMD EPYC).", "RPBE single point of a partly opened cut, in VASP (14 atoms): 160 s on 16 vCPUs (AMD EPYC).", "r²SCAN+rVV10 single point of the closed cell, in VASP (14 atoms): 361 s on 16 vCPUs (Intel Xeon).", "r²SCAN+rVV10 single point of a slab, in VASP, 2 runs (14 atoms): 267 to 335 s each on 16 vCPUs (AMD EPYC, Intel Xeon).", "r²SCAN+rVV10 single point of a partly opened cut, in VASP (14 atoms): 353 s on 16 vCPUs (AMD EPYC).", "a search of faces in a wider cell on the learned potential PET-MAD, 3 runs (28 to 56 atoms): 187 to 770 s each on 16 vCPUs (AMD EPYC, Intel Xeon).", "r²SCAN phonons and stiffness of the unstrained crystal, in VASP (32 atoms): 1,185 s on 32 vCPUs (Intel Xeon)."]}